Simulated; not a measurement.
{"formula": "NpH4I5", "space_group": "P1", "property": "refractive index and optical absorption", "method": {"name": "r²SCAN+rVV10 by independent particles, moved to HSE06's gap, without excitons, local fields, phonons or spin–orbit coupling", "program": "dft", "known_error": "We have no test on magnets, and in our tests on 54 other crystals with direct gaps over 1.2 eV, it missed the refractive index measured below the gap by 3% on average."}, "notes": ["Spin–orbit coupling, which is left out, splits a partly filled f shell, and may change the gap and this spectrum markedly.", "The onsets share the error of HSE06's gap. We have no test on such magnets, and in our tests on four magnetic dioxides of actinides HSE06 missed the measured gap by 0.3 eV on average.", "Coordinates of k are in the reciprocal axes of the conventional cell.", "The remaining notes are on the crystal's structure and ground state.", "A partly filled 5f shell has several states in r²SCAN, and a calculation can end in one that is up to 0.1 eV per atom above the lowest, with another gap and another ranking of the magnetic orders. An order of the 5f electrons can distort a crystal far more here than it really does: in our tests it strained a cubic one by 3.5%.", "The ground state's moments on neptunium are the spins alone, without the orbital moments that spin–orbit coupling brings. The real moments on neptunium, and their order, may be quite different, or they may vanish.", "r²SCAN puts the filled 5f levels of neptunium too high and the empty ones too low, so the real gap may be much wider than r²SCAN's, as it was by 1.5 to 2 eV in our tests of three dioxides.", "With spin–orbit coupling a gap in r²SCAN+rVV10 is usually too narrow, so it needn't be nearer the real one than the gap without.", "r²SCAN+rVV10 can choose the wrong magnetic order, or give one to a crystal that really has none."], "caution": "Some of these results are doubtful; see the notes after them.", "structure": {"cell": {"a": 7.096, "b": 8.552, "c": 11.301, "alpha": 111.97, "beta": 100.32, "gamma": 94.35}, "sites": [["Np", "1a", 0, 0, 0], ["Np", "1a", 0.4492, 0.5752, 0.4856], ["H", "1a", 0.1392, 0.0676, 0.7304], ["H", "1a", 0.2407, 0.0508, 0.7452], ["H", "1a", 0.3359, 0.1631, 0.0093], ["H", "1a", 0.3603, 0.074, 0.9801], ["H", "1a", 0.4205, 0.4009, 0.9546], ["H", "1a", 0.528, 0.4162, 0.9783], ["H", "1a", 0.918, 0.1451, 0.5339], ["H", "1a", 0.9951, 0.1093, 0.4996], ["I", "1a", 0.0355, 0.6016, 0.5862], ["I", "1a", 0.2219, 0.7008, 0.8649], ["I", "1a", 0.2285, 0.6427, 0.2138], ["I", "1a", 0.2341, 0.2147, 0.2843], ["I", "1a", 0.4386, 0.9217, 0.444], ["I", "1a", 0.5665, 0.3873, 0.6562], ["I", "1a", 0.6677, 0.9066, 0.7547], ["I", "1a", 0.7236, 0.8719, 0.122], ["I", "1a", 0.7694, 0.4897, 0.3248], ["I", "1a", 0.9663, 0.3496, 0.9813]], "relaxed_in": "r²SCAN+rVV10", "starting_structure": "a calculated one from the Alexandria database"}, "values": {"refractive_index_at_long_wavelengths": 2.3, "electronic_permittivity": 5.3, "refractive_index_at_589_nm": 2.37, "refractive_index_at_589_nm_by_polarisation": {"at 16° from a": 1.77, "at 25° from b": 2.2, "at 52° from c": 2.99}, "birefringence_at_long_wavelengths": 0.829, "birefringence_at_589_nm": 1.22, "abbe_number": null, "onset_of_direct_absorption_at_1_per_μm_eV": 1.85, "onset_above_band_gap_eV": 0.18, "onset_of_direct_absorption_at_10_per_μm_eV": 2.01, "direct_absorption_at_589_nm_per_μm": 8.2, "efficiency_of_an_ideal_solar_cell_0.5_μm_thick_by_direct_absorption_percent": 22.4}, "ground_state": {"method": "r²SCAN+rVV10", "program": "dft", "energy_above_hull_meV_per_atom": 84, "magnetic_order": "ferrimagnetic", "kind_of_order_is_decided_in_this_method": false}, "notes_on_the_results": {"notes": ["Every transition is moved up by 0.95 eV, which makes the least direct gap 1.75 eV, as in HSE06. The band gap in HSE06 is 1.67 eV, and without phonons nothing is absorbed between the two.", "The transition across r²SCAN+rVV10's least direct gap, at the zone-boundary point k = (0.5, 0, −0.5), is weak: its Kane energy 2|p|²/m is 0.02 eV, as a mean over polarisations. The first transition at that point whose mean Kane energy is 1 eV or more lies 1.70 eV higher.", "Some polarisation reaches 1 per μm at 1.79 eV, and at 1.92 eV all of them do, a spread of 0.13 eV. The first polarisation lies at 32° from a and the last at 21° from b, 88° apart.", "Up to 9 eV, the mean ε₂, smoothed by 0.1 eV, has peaks of 2.0 at 2.0 eV, 4.2 at 2.6 eV, 6.6 at 3.0 eV and 4.8 at 3.8 eV.", "Light of 589 nm lies above the direct gap, so the index there is the real part of a complex one, which we haven't tested and which can change fast with the wavelength. The mean index rises by 0.2027 from 656 to 486 nm, for an Abbe number of 6.8, which doesn't count, since the crystal absorbs at or near those wavelengths.", "Sunlight (AM1.5G) offers 23.5 mA/cm² above the band gap of 1.67 eV, of which a film 500 nm thick on a mirror, with no reflection at its front, absorbs 17.9 by direct transitions. With only the radiative loss of a perfect absorber with that gap, a film's efficiency would be 22.4%. That is as uncertain as the absorption near the edge.", "The shift exceeds the gap that it corrects, so the strength of the absorption near the edge is uncertain. Where that absorption is strong, the index is uncertain too, even at long wavelengths. In a magnet one shift for all transitions is crude, and those within an ion's own shell, which colour many such crystals, are missing. Local fields would lower the index and the absorption most for light polarised perpendicular to its layers. In our tests on four layered semiconductors, that index less the one within the layers was 0.2 to 0.6 too high, so a large birefringence may be half the real one, and a small one many times too small or of the wrong sign. With Np, spin–orbit coupling could lower the edge by anything from almost nothing to about 1.2 eV, and no value from this spectrum is corrected for that. If p, d or f levels of Np and I form a band edge, spin–orbit coupling mixes them, which can brighten a weak or forbidden transition, though not one that parity forbids, and can shrink the spread between polarisations. r²SCAN+rVV10 misplaces the f levels of Np, so the transitions from or to them are unreliable.", "The remaining notes are on the crystal's structure and ground state.", "The crystal's relaxation began in space group I4 with 10 atoms in the primitive cell, and didn't keep that symmetry.", "The magnetic order is undecided, since a last start reached a state below the one that is given, and no other orders were tried there.", "Against the structure on which the magnetic orders were first compared, the lowest one's relaxation strains the crystal by up to 25.2% and shifts atoms by up to 3.51 Å.", "Relaxed from the crystal's structure, a start with parallel spins ends as low or lower, so the magnetic order is in doubt.", "Relaxed from the opposed order's symmetrised structure, with the net moment held at 4 μB in the primitive cell, the crystal reaches a state with parallel spins that lies 78 meV per Np below the state that is given, with a gap of about 1.8 eV. So it would distort, and the values are the undistorted crystal's."]}, "run_times": {"this_property": ["HSE06 single point with band energies, 2 runs (20 atoms, 12 k-points, bands at 4 k-points, spin-polarised): 20 to 28 min each on 32 vCPUs (Intel Xeon).", "PBEsol+U single point, 2 runs (20 atoms, 6 k-points, spin-polarised): 59 s to 7.2 min each on 4 vCPUs (Intel Xeon).", "PBEsol+U search for the lowest filling of the orbitals (20 atoms, 6 k-points, spin-polarised, light settings): 13 min on 4 vCPUs (Intel Xeon).", "r²SCAN+rVV10 single point with independent-particle optics, with its SCF unconverged (20 atoms, 72 k-points, 132 empty bands, spin-polarised): 16 min on 16 vCPUs (Intel Xeon).", "r²SCAN+rVV10 single point with independent-particle optics, 2 runs (20 atoms, 72 k-points, spin-polarised): 6.8 min (1 k-point for the optics, 56 empty bands) and 38 min (132 empty bands, k·p interpolation between the k-points) on 32 vCPUs.", "Together these used 55 vCPU-hours."]}}